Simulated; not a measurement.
{"formula": "FrAg3F6", "space_group": "P1", "property": "relaxed structure and formation energy", "method": {"name": "r²SCAN", "program": "dft", "known_error": "On oxides and halides in our tests, it missed measured formation enthalpies by 0.07 eV per atom and volumes by 1% on average."}, "notes": ["The values with spin–orbit coupling rest on a further run, with no atom moved and the spins started along c. All the others leave it out.", "The hull is built from a list of measured and predicted phases of these elements, in the same method. Most of those were relaxed by a learned potential and then loosely by DFT, which in a few left the potential's cell as it was.", "A label such as Ag1 counts that element's sites, in the structure's order.", "The formation energy is relative to bcc Fr (a calculated form, as the solid has never been made), fcc Ag and F₂ molecules.", "Our list of phases has no other structure of this formula, so none was compared.", "Nearly all the compounds of Fr from which the hull is built are copies of like elements' compounds, so a missing competing phase is likelier than usual.", "Francium has no stable isotope, so this crystal is radioactive.", "Its gap is called direct or indirect in the zone of the magnetic cell, which is twice as large as the crystal's primitive cell and folds its bands.", "r²SCAN can choose the wrong magnetic order, or give one to a crystal that really has none."], "caution": "Some of these results are doubtful; see the notes after them.", "values": {"formation_energy_eV_per_atom": -1.611, "energy_above_hull_meV_per_atom": 44, "band_gap_eV": 0.5, "gap_is_direct": false, "least_direct_gap_eV": 0.51, "density_g_per_cm3": 6.3, "volume_Å3_per_atom": 17.42, "magnetic_order": "antiferromagnetic", "kind_of_order_is_decided_in_this_method": true, "net_moment_μB_per_formula_unit": 0.0, "formation_energy_with_spin_orbit_eV_per_atom": -1.613, "band_gap_with_spin_orbit_eV": 0.46, "dimensions_of_bonding": 3, "is_polar": true, "nearest_neighbours_Å": {"Ag–F": 2.08, "Fr–F": 2.96}, "neighbours": {"Fr": "12 F at 2.96 to 3.42 Å [distorted FrF₁₂ cuboctahedron]", "Ag1 and Ag3": "6 F (4 at 2.08 to 2.16 and 2 at 2.48 to 2.61 Å) [AgF₆ octahedron, uneven bonds, angles 80 to 102°]", "Ag2": "6 F at 2.35 to 2.78 Å", "F1 and F4": "3 Ag (2 at 2.10 to 2.16 and 1 at 2.73 to 2.78 Å, the nearest two 178° apart) and 2 Fr at 3.13 to 3.26 Å", "F2 and F6": "3 Ag (1 at 2.08 to 2.09 and 2 at 2.36 to 2.61 Å) and 2 Fr at 2.96 to 3.35 Å", "F3": "3 Ag (1 at 2.11, 1 at 2.50 and 1 at 2.55 Å) and 2 Fr at 3.00 and 3.22 Å", "F5": "3 Ag (1 at 2.10, 1 at 2.35 and 1 at 2.48 Å) and 2 Fr at 3.07 and 3.42 Å"}, "shortest_distances_of_other_pairs_Å": {"Ag–Ag": 3.32, "Fr–Ag": 3.78}, "lowest_mixture_of_other_formulas": [{"formula": "FrAgF3", "space_group": "I4/mcm", "share_of_atoms": 0.5, "formation_energy_eV_per_atom": -2.044, "structure_is_by_analogy": true}, {"formula": "Ag3F4", "space_group": "I-42d", "share_of_atoms": 0.35, "formation_energy_eV_per_atom": -1.241, "structure_is_by_analogy": true}, {"formula": "AgF2", "space_group": "Pbca", "share_of_atoms": 0.15, "formation_energy_eV_per_atom": -1.328, "structure_is_from": "the Materials Project"}], "energy_above_that_mixture_meV_per_atom": 44}, "structure": {"cell": {"a": 6.138, "b": 6.111, "c": 6.243, "alpha": 118.23, "beta": 92.95, "gamma": 116.47}, "sites": [["Fr", "1a", 0, 0, 0], ["Ag", "1a", 0.2735, 0.5139, 0.7625], ["Ag", "1a", 0.3953, 0.8655, 0.4014], ["Ag", "1a", 0.7604, 0.5165, 0.2646], ["F", "1a", 0.0215, 0.5213, 0.514], ["F", "1a", 0.1356, 0.0666, 0.5137], ["F", "1a", 0.4697, 0.9651, 0.0588], ["F", "1a", 0.5133, 0.5103, 0.014], ["F", "1a", 0.5436, 0.6185, 0.5002], ["F", "1a", 0.9816, 0.4865, 0.023]], "relaxed_in": "r²SCAN", "before_relaxation": {"source": "a guess, made by putting other elements into another crystal's structure, with its cell estimated from like compounds, by learned potentials and a fit to DFT's volumes", "space_group": "P1", "cell": {"a": 6.113, "b": 6.124, "c": 6.206, "alpha": 118.78, "beta": 91.32, "gamma": 116.71}, "sites": [["Fr", "1a", 0, 0, 0], ["Ag", "1a", 0.2629, 0.5122, 0.7576], ["Ag", "1a", 0.4003, 0.8805, 0.4081], ["Ag", "1a", 0.7534, 0.5133, 0.258], ["F", "1a", 0.0123, 0.5231, 0.5037], ["F", "1a", 0.1058, 0.0461, 0.5035], ["F", "1a", 0.4737, 0.9781, 0.0677], ["F", "1a", 0.5085, 0.5017, 0.0067], ["F", "1a", 0.5336, 0.6179, 0.5067], ["F", "1a", 0.9795, 0.4785, 0.0075]]}}, "notes_on_the_results": {"notes": ["DFT reaches this structure both by itself and after a learned potential has taken the relaxation's first steps. No distortion of lower symmetry was looked for, except any that an order of spins or orbitals brings, so the crystal may be unstable against one.", "Through their 6 F, Ag1 and Ag3 each share a face with 1 Ag, an edge with 1 Ag, and corners with 7 Ag (Ag–F–Ag 110 to 178°). Through its 6 F, Ag2 shares faces with 2 Ag, edges with 2 Ag, and corners with 2 Ag (Ag–F–Ag 110 to 125°). That count leaves out Fr.", "The relaxed crystal is itself among the listed phases, one built by analogy with a form of CsAg₃F₆.", "Without a U, the gap in r²SCAN of a compound with moments on an open d shell can be several times too narrow."]}, "run_times": {"relaxation_and_ground_state": ["The learned potential PET-MAD, first guess at the structure, which DFT may not use (10 atoms): 15 s on 4 vCPUs (AMD EPYC).", "r²SCAN single point, 12 runs (10 atoms): from 22 s (4×4×4 k-mesh, light settings) to 6.6 min (48 k-points, spin-polarised) on 4 vCPUs (Intel Xeon), summing to 21 min.", "r²SCAN single point, 32 runs: from 14 s (20 atoms, 32 k-points, spin-polarised, light settings) to 6.5 min (20 atoms, 256 k-points, spin-polarised) on 16 vCPUs, summing to 33 min.", "r²SCAN relaxation, 7 runs: from 38 s (10 atoms, 6×6×6 k-mesh, spin-polarised, 2 steps) to 6.3 min (20 atoms, 60 k-points, spin-polarised, 9 steps) on 16 vCPUs, summing to 24 min.", "r²SCAN single point with band energies, 3 runs (20 atoms, spin-polarised): from 94 s (36 k-points, bands at 14 k-points) to 8.7 min (256 k-points, bands at 53 k-points) on 16 vCPUs (Intel Xeon), summing to 17 min.", "r²SCAN+SOC single point with band energies (20 atoms, 36 k-points, bands at 14 k-points): 6.5 min on 16 vCPUs (Intel Xeon).", "Together these used 23 vCPU-hours."]}}